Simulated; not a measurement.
{"formula": "Ca2Ir4GeSi3", "space_group": "P-4m2", "property": "band gap", "method": {"name": "HSE06, without phonons or spin–orbit coupling", "program": "dft", "known_error": "In our tests HSE06 closed several narrow gaps, of up to 0.3 eV, and an optical one of 0.75 eV. A zero can also be false where the real crystal has a lower symmetry."}, "structure": {"cell": {"a": 4.14, "c": 9.917}, "sites": [["Ca", "2g", 0, 0.5, 0.2496], ["Ir", "1a", 0, 0, 0], ["Ir", "1b", 0.5, 0.5, 0], ["Ir", "2g", 0, 0.5, 0.6323], ["Ge", "1c", 0.5, 0.5, 0.5], ["Si", "1d", 0, 0, 0.5], ["Si", "2g", 0, 0.5, 0.8749]], "relaxed_in": "r²SCAN", "starting_structure": "a calculated one from the Alexandria database"}, "values": {"band_gap_eV": 0.0, "band_gap_with_spin_orbit_eV": null}, "ground_state": {"method": "r²SCAN", "program": "dft", "energy_above_hull_meV_per_atom": 53, "band_gap_eV": 0.0, "band_gap_with_spin_orbit_eV": 0.0, "magnetic_order": "none"}, "notes_on_the_results": {"notes": ["HSE06 with spin–orbit coupling wasn't run, since so plain a metal would have no gap with it either."]}, "run_times": {"this_property": ["HSE06 single point with band energies (10 atoms, 147 k-points, bands at 11 k-points): 45 s on 16 vCPUs (AMD EPYC)."]}}